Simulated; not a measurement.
{"formula": "Zr3Fe2Rh", "space_group": "P4/mmm", "property": "magnetic ground state among collinear orders", "method": {"name": "r²SCAN", "program": "dft", "known_error": "On metals of V to Ni other than oxides and halides in our tests, it told rightly whether a magnet has a net moment or is an antiferromagnet in 82 of 96, made strong magnets' net moments 14% too large on average, and gave moments to 13 of 22 that have no magnetic order. Its competing phases and elements may have used any of our builds. Put on one zero, their energies agreed within 0.13 meV per atom in nine of ten, but about one magnetic run in fifty ended in another state."}, "notes": ["The moments are spins alone, and a site's is that within a sphere whose radius is about 0.4 of its atom's shortest bond.", "A label such as Zr1 counts that element's sites, in the structure's order.", "The polarisation is averaged over about 0.1 eV.", "Moments that are too large can reverse the polarisation's sign, as they do in iron.", "r²SCAN puts the magnetic metals Cr, Fe and Co too low in energy beside many of their compounds, so one that has been made can seem unstable, most of all where that element is among its competing phases.", "In our tests r²SCAN made most magnetic metals' net moments too large, a few by over half. A weak moment can be several times too large, and even a large one may not be real."], "caution": "Some of these results are doubtful; see the notes after them.", "structure": {"cell": {"a": 3.222, "c": 9.722}, "sites": [["Zr", "1a", 0, 0, 0], ["Zr", "2g", 0, 0, 0.3253], ["Fe", "2h", 0.5, 0.5, 0.1695], ["Rh", "1d", 0.5, 0.5, 0.5]], "relaxed_in": "r²SCAN", "starting_structure": "a calculated one from the Alexandria database"}, "values": {"magnetic_order": "ferromagnetic", "kind_of_order_is_decided_in_this_method": true, "net_moment_μB_per_formula_unit": 1.23, "magnetisation_T": 0.14, "site_moments_μB": {"Zr1": -0.49, "Zr2": -0.3, "Fe": 1.7, "Rh": -0.04}, "spin_polarisation_at_fermi_level_percent": 15, "list_of_orders": [{"order": "parallel spins", "energy_meV_per_magnetic_atom": 0}, {"order": "spins opposed in none of the Fe–Fe pairs at 3.22 Å, none at 3.30 Å and 1/5 at 6.44 Å", "energy_meV_per_magnetic_atom": 20}, {"order": "spins opposed in none of the Fe–Fe pairs at 3.22 Å, all at 3.30 Å and none at 6.44 Å", "energy_meV_per_magnetic_atom": 40}, {"order": "spins opposed in none of the Fe–Fe pairs at 3.22 Å, all at 3.30 Å and 1/5 at 6.44 Å", "energy_meV_per_magnetic_atom": 49}, {"order": "spins opposed in all of the Fe–Fe pairs at 3.22 Å, none at 3.30 Å and none at 6.44 Å (1.3 μB on Fe)", "energy_meV_per_magnetic_atom": 141}]}, "ground_state": {"method": "r²SCAN", "program": "dft", "energy_above_hull_meV_per_atom": 70}, "notes_on_the_results": {"notes": ["By their coarse meshes of k-points, the list's energies can be several meV off.", "The opposed moments on Zr are too small to count in the order's name, and over 0.5 μB they would make it ferrimagnetic.", "This is the lowest state found from 20 collinear starts. The list's distances and energies, per Fe, are from rougher runs with fewer k-points, on the structure relaxed from parallel spins. With the two compared states relaxed and with the full k-points, the best other state lies 21 meV per Fe higher. The list leaves out further states, from +50 up."]}}